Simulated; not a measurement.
{"formula": "GaAlTeO6", "space_group": "P4_2nm", "property": "spin–orbit splittings at the band edges", "method": {"name": "r²SCAN with spin–orbit coupling", "program": "dft", "known_error": "In our tests on 11 semiconductors with no atom heavier than tellurium, r²SCAN's split-off energies were typically 5% under the measured ones (in Carrier and Wei, arXiv:cond-mat/0403409), while its gaps are usually too narrow, and its spin splittings have had only one test against measurement (Sakano et al., arXiv:1205.3005)."}, "notes": ["The bands, and so the gap, were made self-consistent with spin–orbit coupling, with no atom moved.", "The remaining notes are on the crystal's structure and ground state.", "The gap in r²SCAN is typically 20 to 30% too narrow, by our tests."], "values": {"r²SCAN_gap_without_the_coupling_eV": 2.53, "r²SCAN_gap_with_the_coupling_eV": 2.54, "valence_top_at": "Γ", "conduction_bottom_at": "Γ", "valence_spin_splitting_meV": 0, "valence_spin_splitting_coefficient_α_eV_Å": "under 0.05", "conduction_spin_splitting_meV": 0, "conduction_spin_splitting_coefficient_α_eV_Å": "under 0.05"}, "structure": {"cell": {"a": 4.506, "c": 8.854}, "sites": [["Ga", "2a", 0, 0, 0], ["Al", "2a", 0, 0, 0.3303], ["Te", "2a", 0, 0, 0.6654], ["O", "4c", 0.1907, 0.1907, 0.4973], ["O", "4c", 0.1965, 0.1965, 0.1697], ["O", "4c", 0.1988, 0.1988, 0.8283]], "relaxed_in": "r²SCAN", "starting_structure": "a calculated one from the Alexandria database"}, "ground_state": {"method": "r²SCAN", "program": "dft", "energy_above_hull_meV_per_atom": 3, "magnetic_order": "none"}, "notes_on_the_results": {"notes": ["Without the coupling, neither edge is a threefold level that lies clear of the other bands, so no split-off energy is given.", "Spins at the valence edge: the band's two branches lie within 1 meV of each other. Near Γ they have no splitting that is linear in k, or one with a coefficient under 0.05 eV Å.", "Spins at the conduction edge: the band's two branches lie within 1 meV of each other. Near Γ they have no splitting that is linear in k, or one with a coefficient under 0.05 eV Å."]}, "run_times": {"this_property": ["r²SCAN+SOC single point with band energies (18 atoms, 75 k-points, with a search for the band edges over many further k-points): 41 s on 16 vCPUs (AMD EPYC)."]}}